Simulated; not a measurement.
{"formula": "Ca3Au7Sn3", "space_group": "P6_3/m", "property": "Mössbauer parameters", "of": {"nucleus": "119Sn"}, "method": {"name": "r²SCAN", "program": "dft", "known_error": "In our tests its isomer shifts missed 27 measured ones by 0.12 mm/s on average, and its splittings were typically a quarter off, and too large for tin(II)."}, "notes": ["The parameters are for atoms at rest. Velocities are for the γ ray of 23.87 keV. The splitting has the sign of eQVzz, for the excited level's tabulated quadrupole moment Q of −132 mb (Stone, IAEA, INDC(NDS)-0833, 2021). A site's number counts its element's sites in the structure's order.", "The isomer shift is against CaSnO₃ or SnO₂, from the density at the nucleus by a straight line that is fitted to the measured shifts of 27 sites. How well it ranks similar crystals hasn't been tested.", "Spin–orbit coupling is left out, which can move the gradients at and beside Au and Sn. In our tests it moved some heavy elements' by next to nothing, and Bi's in Bi₂Se₃ by over half."], "values": {"sites": {"Sn1": {"isomer_shift_mm_per_s": 1.97, "quadrupole_splitting_mm_per_s": 0.52, "Vzz_1e21_V_per_m2": -6.24, "asymmetry": 0, "Vzz_axis": "along c"}, "Sn2": {"isomer_shift_mm_per_s": 1.96, "quadrupole_splitting_mm_per_s": 0.52, "Vzz_1e21_V_per_m2": -6.27, "asymmetry": 0, "Vzz_axis": "along c (towards a neighbouring Au)"}}, "mean_isomer_shift_mm_per_s": 1.96}, "structure": {"cell": {"a": 8.181, "c": 9.775}, "sites": [["Ca", "6h", 0.3273, 0.0246, 0.25], ["Au", "2c", "1/3", "2/3", 0.25], ["Au", "12i", 0.014, 0.6693, 0.0957], ["Sn", "2b", 0, 0, 0], ["Sn", "4f", "1/3", "2/3", 0.5325]], "relaxed_in": "r²SCAN", "starting_structure": "a guess, made by putting other elements into another crystal's structure, and relaxing or resizing it with learned potentials"}, "ground_state": {"method": "r²SCAN", "program": "dft", "energy_above_hull_meV_per_atom": 15, "magnetic_order": "none"}, "notes_on_the_results": {"notes": ["By Löwdin's projections, Sn1's valence shell holds 1.57 s and 3.14 p electrons, of which the p orbital along the axis of Vzz holds 1.09 electrons, and the two across it 1.03 each on average; Sn2's valence shell holds 1.57 s and 3.12 p electrons, of which the p orbital along the axis of Vzz holds 1.06 electrons, and the two across it 1.03 each on average. These counts move charge from anions to cations, so they compare only between sites with like neighbours, and to about 0.03 electron. In our tests an imbalance of under 0.2 electron followed the gradient poorly. In a few test crystals an s electron was worth about +3.6 mm/s of shift, and a p electron −0.4."]}, "run_times": {"this_property": ["r²SCAN single point with electric field gradients, 2 runs (26 atoms): 19 s (5×5×5 k-mesh) and 42 s (294 k-points) on 16 vCPUs (Intel Xeon).", "r²SCAN single point (26 atoms, 180 k-points): 38 s on 16 vCPUs (Intel Xeon).", "Together these used 26 vCPU-minutes."]}}